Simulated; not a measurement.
{"formula": "RbKSnSe2S", "space_group": "P-1", "property": "Bader charges", "method": {"name": "r²SCAN+rVV10, with Bader's analysis of the density", "program": "our DFT code", "known_error": "In our tests on over 100 crystals, our DFT code's and VASP's mean charges of an element differed by 0.01 e in the median, and by about 0.3 e at most, in perchlorates, where our DFT code's match a calculation with all the electrons."}, "notes": ["Sites are numbered by element in the order of the structure's list, and are given only where an element's atoms differ by 0.05 e or more.", "A Bader charge is not an oxidation state: in a salt it's usually smaller, and in an alloy it also counts how the atoms share the space.", "Our own script averages the atoms' charges, and gives any maximum of the density on a bond between two like atoms of a non-metal or metalloid to those atoms.", "The values leave out spin–orbit coupling.", "The remaining notes are on the crystal's structure and ground state.", "The gap in r²SCAN+rVV10 is typically 20 to 30% too narrow, by our tests."], "structure": {"cell": {"a": 6.951, "b": 7.63, "c": 8.552, "alpha": 75.8, "beta": 73.38, "gamma": 66.11}, "sites": [["Rb", "2i", 0.1561, 0.4687, 0.178], ["K", "2i", 0.4106, 0.7808, 0.3843], ["Sn", "2i", 0.1493, 0.9316, 0.8026], ["Se", "2i", 0.1391, 0.1851, 0.5583], ["Se", "2i", 0.2371, 0.0375, 0.0355], ["S", "2i", 0.3446, 0.6045, 0.7727]], "relaxed_in": "r²SCAN+rVV10", "starting_structure": "a calculated one from the Open Quantum Materials Database"}, "values": {"mean_charges_e": {"Rb": 0.82, "K": 0.82, "Sn": 1.34, "Se": -0.94, "S": -1.11}, "charges_of_unlike_sites_e": {"Se1": -1.0, "Se2": -0.88}, "mean_basin_volumes_Å3": {"Rb": 29.3, "K": 22.4, "Sn": 20.6, "Se": 42.0, "S": 40.1}}, "ground_state": {"method": "r²SCAN+rVV10", "program": "our DFT code", "energy_above_hull_meV_per_atom": 5, "magnetic_order": "none"}, "run_times": {"this_property": ["Our DFT code, r²SCAN+rVV10 single point with Bader charges (12 atoms, 120 k-points): 25 s on 16 vCPUs (Intel Xeon)."]}}